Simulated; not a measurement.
{"fragment": "cyclo[CH2CHCHCHCHCH]", "formula": "C6H7", "face": "Ru(10-15)", "about": "Part of a network of reactions for the thermal atomic layer deposition of Ru on itself. The slab was cut from the crystal at rev-vdW-DF2's lattice (a = 2.711, c = 4.276 Å), and is 7.2 Å thick, with its lowest 50% of atoms held. It has narrow (0001) terraces, between steps of both close-packed sorts. In rev-vdW-DF2's tests of this slab with Cl, CO and an adatom, a finer k-mesh than the energies' moved an energy of adsorption by up to 0.01 eV (0.6%), a wider cell (where the site was the same) by 0.01 eV (0.6%), and more held layers by 0.13 eV (7.0%), where the percentages are of those energies' mean size.", "method": "Plane-wave PAW DFT. rev-vdW-DF2 made the structures and vibrations, from starts that learned potentials proposed, and r²SCAN+rVV10, optB88-vdW and RPBE are single points on those structures. optB88-vdW is close kin to rev-vdW-DF2, so their agreement shows little, and RPBE has no dispersion, so it binds large fragments too weakly. A star marks what is adsorbed. Each fragment is alone in its cell on a clean face, where a film that grows is crowded and rough. Energies are electronic, with no zero-point energy unless they say so. The slab is Ru80, with its lowest 40 atoms held, in a cell of 1.35 nm² by 25 Å, with a dipole correction. Its k-mesh is 2×2 shifted for structures and 3×3 for energies, which are extrapolated from a Gaussian smearing of 0.2 eV. Each energy had a search for lower electronic states. rev-vdW-DF2's also tested for a magnet, and the other methods have spin only where it found one. Free molecules and solids were relaxed in rev-vdW-DF2 too, in cells and meshes of their own, and each method has one cutoff for them and the slab. Atoms count as bonded within 1.22 times the sum of their covalent radii plus 0.1 Å, and hollows of different stacking aren't told apart. Wavenumbers are with the slab held still, so by the reduced mass the stretch of a bond to one of its atoms is too low, by up to about half where that atom is much the lighter.", "search": "The learned potential PET-MAD relaxed 64 starts, which were made by docking it at random sites. It then tried 32 changes to the lowest. Another learned potential relaxed 96 more starts. DFT relaxed 5 of the proposed structures.", "known_errors": ["Against 9 binding energies of H, O and small molecules on Ru, Rh and Ir, derived from measurements, the mean absolute error was 0.33 eV (29% of the mean size) in rev-vdW-DF2, 0.49 (43%) in r²SCAN+rVV10, 0.33 (29%) in optB88-vdW and 0.29 (25%) in RPBE. In rev-vdW-DF2, all of them were too strong. RPBE's error is mostly that of NH₃ and two alkanes, which it binds too weakly or not at all. In rev-vdW-DF2, 7 differences between them of over 0.2 eV (0.61 on average) were 25% off, and 100% had the right sign. So rev-vdW-DF2 missed our pass mark (0.2 eV and 25%, with differences under 50% off and 85% right in sign). Trends between faces are barely tested. No measured case had a halogen, a precursor or a large ligand, or was on Mo or a compound.", "A random 75 early fragments were searched again, about three times as hard and from another seed. In rev-vdW-DF2 that found a state over 0.1 eV lower (3% of a mean formation energy) in 6 of them, by at most 0.8 eV. The larger ones among them had had about 50 to 65 starts on PET-MAD, where later ones have 112."], "first_starts_that_became_something_else_on_PET-MAD": {"cyclo[CCHCHCH2CHCH]* + H*": 3, "cyclo[CCHCH2CHCHCH]* + H*": 3, "cyclo[CCH2CHCHCHCH]* + H*": 1}, "formation_energy_eV": {"reaction": "6 CH4(g) → cyclo[CH2CHCHCHCHCH]* + 8.5 H2(g)", "rev-vdW-DF2": 3.74, "r²SCAN+rVV10": 4.22, "optB88-vdW": 3.79, "RPBE": 5.87, "range": "2.13 eV, 48% of their mean size (0.48 eV without RPBE)", "signs": "agree"}, "in_rev-vdW-DF2": {"bonded": "C to 1 Ru (×4)", "bonds_to_the_slab_Å": {"C3–Ru(s)": [2.15], "C5–Ru(s)": [2.21], "C10–Ru(s)": [2.2], "C12–Ru(s)": [2.15]}, "own_bonds_Å": {"C1–C3": 1.43, "C3–C5": 1.43, "C5–C7": 1.52, "C7–C10": 1.52, "C1–C12": 1.43, "C10–C12": 1.43}, "bader_charge_e": -0.26, "bader_charges_e": {"C1": -0.07, "C3": -0.12, "C5": -0.11, "C7": 0.05, "C10": -0.11, "C12": -0.12}, "work_function_eV": {"clean": 4.87, "with_it": 4.36}, "d_band_centre_of_the_bonded_atoms_when_clean_eV": -1.32, "largest_move_of_a_slab_atom_Å": 0.07, "wavenumbers_cm-1": "48 62 112 208 230 342 348 473 528 544 589 744 772 805 821 869 876 911 926 962 982 1084 1102 1119 1146 1270 1301 1362 1392 1403 1418 1445 2819 2827 3046 3048 3059 3060 3084", "poses_and_their_eV_above_it_on_the_structures_mesh": [["C to 1 Ru (×4)", 0.0], ["C to 1 Ru (×5)", 0.06], ["C to 1 Ru (×5)", 0.1]], "structure_Å": "C1 0.00 0.00 1.81; H2 -1.08 -0.13 1.74; C3 0.83 -1.15 1.99; H4 0.35 -2.11 2.24; C5 2.25 -1.00 1.94; H6 2.86 -1.85 2.24; C7 2.86 0.36 2.21; H8 3.18 0.40 3.28; H9 3.81 0.48 1.64; C10 1.93 1.53 1.94; H11 2.31 2.50 2.26; C12 0.52 1.33 1.98; H13 -0.18 2.13 2.22; Ru(s) 1.38 -1.18 -0.09; Ru(s) 1.08 1.54 -0.09"}, "run_times": ["a search for a fragment's poses with the learned potential PET-MAD (93 atoms): 279 s on 16 vCPUs (AMD EPYC).", "relaxations with a learned potential, and not DFT (93 atoms): 10 s on one shared H100.", "rev-vdW-DF2 relaxation of a slab, 6 runs (80 to 93 atoms): 45 to 543 s each on 16 vCPUs (AMD EPYC).", "rev-vdW-DF2 single point on a slab, with a search for lower electronic states, 4 runs (80 to 93 atoms): 31 to 407 s each on 16 vCPUs (AMD EPYC).", "r²SCAN+rVV10 single point on a slab, with a search for lower electronic states, 2 runs (80 to 93 atoms): 170 to 225 s each on 16 vCPUs (AMD EPYC).", "optB88-vdW single point on a slab, with a search for lower electronic states, 2 runs (80 to 93 atoms): 45 to 69 s each on 16 vCPUs (AMD EPYC).", "RPBE single point on a slab, with a search for lower electronic states, 2 runs (80 to 93 atoms): 39 to 46 s each on 16 vCPUs (AMD EPYC).", "rev-vdW-DF2 force constants of an adsorbate by finite differences in the DFT code, 3 runs (93 atoms): 511 to 645 s each on 16 vCPUs (AMD EPYC)."]}